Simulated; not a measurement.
{"formula": "AlICl6", "space_group": "P2_1", "property": "point defect", "of": {"defect": "Cl vacancy", "site": ["Cl", "2a", 0.1998, 0.04, 0.315]}, "method": {"name": "DD-RSH-CAM supercell at one k-point, with the atoms held where r²SCAN+rVV10 left them after a search in PBEsol, and corrected for its size", "program": "VASP 6.6.1, with our DFT code for the band gap and the permittivities, and pydefect 0.10.1 for the correction", "known_error": "Seven anion vacancies' levels were 0.2 eV from measured ones on average."}, "notes": ["The remaining notes are on the crystal's structure and ground state.", "The gap of a halide in r²SCAN+rVV10 is typically 25 to 35% too narrow, by our tests.", "With spin–orbit coupling a gap in r²SCAN+rVV10 is usually too narrow, so it needn't be nearer the real one than the gap without."], "caution": "Some of these results are doubtful; see the notes after them.", "structure": {"cell": {"a": 6.052, "b": 10.849, "c": 6.981, "beta": 97.88}, "sites": [["Al", "2a", 0.0867, 0, 0.0215], ["I", "2a", 0.4856, 0.3422, 0.3062], ["Cl", "2a", 0.1888, 0.1272, 0.8224], ["Cl", "2a", 0.1932, 0.8138, 0.9521], ["Cl", "2a", 0.1998, 0.04, 0.315], ["Cl", "2a", 0.2005, 0.3868, 0.4915], ["Cl", "2a", 0.2778, 0.4924, 0.0007], ["Cl", "2a", 0.3053, 0.714, 0.4681]], "relaxed_in": "r²SCAN+rVV10", "starting_structure": "a measured one from the Crystallography Open Database"}, "values": {"host_band_gap_eV": 5.01, "stable_charges": [1, -1], "further_charges_may_be_stable": true, "transition_levels": [{"charges": "+1/-1", "above_valence_band_eV": 2.18, "below_conduction_band_eV": 2.83}]}, "ground_state": {"method": "r²SCAN+rVV10", "program": "our DFT code", "energy_above_hull_meV_per_atom": 9, "magnetic_order": "none"}, "notes_on_the_results": {"notes": ["Charges from +1 to −1 were calculated, in a supercell of 48 atoms whose images lie 9.8 Å apart. There, at one k-point, VASP relaxed nine defect structures with PBEsol, and then, with r²SCAN+rVV10, the best at each charge that the defect held. A relaxation stops, often at its first step in the second functional, once it is predicted to gain under 4 meV more in the first or 8 meV in the second, and that gain is counted. One that runs out of steps may have up to 50 meV left. The size correction (after Kumagai and Oba) uses a static permittivity of 4.1 to 7.1 by axis. Of two sites it is on the one that is lowest at a charge of +1, by 0.54 eV in PBEsol. Its other charges were started only there, and on another site its levels may differ. Of the six sites that Cl has, only three were calculated.", "VASP then ran DD-RSH-CAM on three of the defect's structures and on the perfect cell, with the atoms held. Those are the states that were stable in r²SCAN or might become so, and the hybrid hasn't tested any other charge. The valence-band top is the perfect cell's highest level, moved by r²SCAN's step from its k-point to the true top, and the gap of 5.0 eV is DD-RSH-CAM's by our DFT code. These values leave out spin–orbit coupling, which narrows the ground state's gap by 0.12 eV. DD-RSH-CAM's share of exact exchange falls from 100% at short range to 30% at long range, which is the inverse of the crystal's electronic permittivity, and is half way between at 0.4 Å.", "As the Fermi level rises through the gap, the defect's charge goes from +1 to −1. (+1/−1) lies 2.18 eV above the valence-band top and 2.83 eV below the conduction-band bottom. It takes more than one electron at once, but there the charge 0 lies 0.04 eV higher, so near that a negative U isn't shown.", "Counting from the valence-band top, the study from r²SCAN+rVV10's energies, in HSE06's gap of 3.4 eV, has (+1/0) at 1.25 eV; (0/−1) at 1.26 eV. That puts (+1/0) 2.17 eV and (0/−1) 2.17 eV below HSE06's conduction-band bottom.", "At a charge of +1, one Al atom nearby moves 1.3 Å away from the site, and then has 4 Cl at 2.07 to 2.27 Å. At a charge of −1, one Cl atom nearby moves 3.2 Å, into the empty site (so that the vacancy is then on that atom's site), and then has 1 Al at 2.12 Å.", "At a charge of −1, DD-RSH-CAM leaves a force of 0.9 eV/Å, net of any in the perfect cell, on an atom, so that state might gain up to some tenths of an eV by relaxing.", "At a charge of −1 at least one starting structure didn't settle, or rearranged the whole cell, and is left out. It didn't settle on every site, so a lower one may have been missed.", "At a charge of −1 the vacancy has moved from the site that is named to a neighbouring one, which may be of another kind. Only the nearest neighbours are listed, so longer bonds may be left out."]}, "run_times": {"this_property": ["Our DFT code, r²SCAN DFPT permittivity and Born charges with their ground state (16 atoms, 40 k-points, 192-point k-mesh for the field's response in a reduced basis): 2.4 min on 16 vCPUs (AMD EPYC).", "Our DFT code, RPA@r²SCAN dielectric matrix at one q-point with its ground state (16 atoms, 2 k-points, 1,894 empty bands, 150 eV screening cutoff): 2.3 min on 16 vCPUs (AMD EPYC).", "Our DFT code, DD-RSH-CAM single point (16 atoms, 24 k-points): 2.2 min on 16 vCPUs (AMD EPYC).", "Our DFT code, DD-RSH-CAM's screened stand-in single point with band energies (16 atoms, 24 k-points, bands at 3 k-points): 2.3 min on 16 vCPUs (AMD EPYC).", "Our DFT code, r²SCAN single point (16 atoms, 24 k-points): 13 s on 4 vCPUs (Intel Xeon).", "Our DFT code, r²SCAN single point (16 atoms, 90 k-points): 26 s on 16 vCPUs (Intel Xeon).", "Our DFT code, r²SCAN single point with band energies (16 atoms, 24 k-points, bands at 79 k-points): 21 s on 16 vCPUs (Intel Xeon).", "Our DFT code, r²SCAN single point with band energies, 2 runs (16 atoms): 25 s (48 k-points, bands at 4 k-points) and 28 s (24 k-points, bands at 15 k-points) on 4 vCPUs (Intel Xeon).", "Our DFT code, HSE06 single point with band energies (16 atoms, 24 k-points, bands at 3 k-points): 2.2 min on 16 vCPUs (Intel Xeon).", "Our DFT code, r²SCAN DFPT Γ-point phonons, permittivity and Born charges with their ground state (16 atoms, 40 k-points, 192-point k-mesh for the field's response in a reduced basis): 22 min on 16 vCPUs (Intel Xeon).", "pydefect, finite-size charge corrections, 10 runs: 2 to 3 s each on 4 vCPUs, summing to 24 s.", "Its runs, timed or not, include those on the perfect crystal, and the semilocal search for the defect's structures."]}}